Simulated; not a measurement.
{"formula": "AuInO2", "space_group": "R-3m", "property": "phonon spectrum", "method": {"name": "harmonic phonons by finite displacements in r²SCAN", "program": "The DFT code for the forces and phonopy 4.13 for the interpolation, with our own scripts for the force constants and sums", "known_error": "In our tests of r²SCAN on insulators without moments, the highest optical frequency at Γ, without any longitudinal shift, was typically 1.3% from the measured one (91 crystals) and the entropy at 298 K 1.2% (62), with nine in ten within about 6 and 4%, but one soft polar mode was 30% too low."}, "notes": ["The force constants are from frozen waves at 4 distinct wavevectors, on a superlattice that is at least 6 Å across. The softest waves were calculated again with more k-points.", "On a superlattice under 10 Å across the displacements may be off by 5% or more, since it has few of the long waves on which they rest.", "The sums over the modes are given whether or not the crystal survives to each temperature, and leave out anharmonicity and thermal expansion.", "An instability between the calculated wavevectors could be missed, as could a weak one to a uniform strain.", "The Debye temperature is that of a Debye spectrum with the same mean frequency, and can lie far from the usual one, which rests on the sound waves.", "The dispersion's lines are in the reciprocal axes of the conventional cell, and run from Γ up to the wave that doubles the primitive cell. A point with * is interpolated, which is least sure for the lowest branches, and can make a real mode imaginary. On a superlattice under 10 Å across, a low mode with * can be off by half or more, as one was in our test of HfVGe. Without the LO–TO splitting, its longitudinal modes may be too low at ζ = 0, and any interpolated point is less sure.", "Wavevectors q are in the reciprocal axes of the conventional cell.", "The values leave out spin–orbit coupling.", "The remaining notes are on the crystal's structure and ground state.", "The gap of an oxide of Zn, Cd, In or tetravalent Sn in r²SCAN is often half the real one."], "caution": "Some of these results are doubtful; see the notes after them.", "structure": {"cell": {"a": 3.32, "c": 18.549}, "sites": [["Au", "3a", 0, 0, 0], ["In", "3b", 0, 0, 0.5], ["O", "6c", 0, 0, 0.1105]], "relaxed_in": "r²SCAN", "starting_structure": "a calculated one from the Open Quantum Materials Database"}, "values": {"has_imaginary_modes": false, "highest_frequency_cm-1": 672, "optical_frequencies_at_gamma_cm-1": [97, 97, 210, 348, 348, 387, 387, 529, 641], "frequencies_at_zone_boundary_cm-1": {"q = (0, 0, 3/2)": [33, 33, 63, 63, 133, 168, 357, 357, 381, 381, 625, 672], "q = (0, 1/2, 1)": [53, 62, 95, 127, 136, 265, 322, 436, 444, 451, 557, 598], "q = (1/2, 0, 1/2)": [59, 72, 102, 120, 128, 260, 364, 413, 416, 468, 571, 583]}, "dispersion_cm-1": {"(ζ, 0, 0)": {"ζ = 0": [0, 0, 0, 97, 97, 210, 348, 348, 387, 387, 529, 641], "ζ = 3/8*": [57, 61, 74, 128, 147, 243, 347, 412, 419, 458, 555, 591], "ζ = 3/4*": [58, 64, 94, 100, 152, 197, 360, 381, 398, 443, 574, 634], "ζ = 9/8*": [43, 57, 82, 93, 120, 179, 339, 378, 391, 400, 591, 658], "ζ = 3/2": [53, 62, 95, 127, 136, 265, 322, 436, 444, 451, 557, 598]}, "(ζ, ζ, 0)": {"ζ = 0": [0, 0, 0, 97, 97, 210, 348, 348, 387, 387, 529, 641], "ζ = 1/6*": [38, 58, 67, 130, 172, 202, 363, 376, 418, 445, 542, 604], "ζ = 1/4*": [50, 70, 77, 128, 184, 233, 387, 391, 425, 466, 560, 579], "ζ = 1/3*": [49, 69, 92, 110, 219, 223, 388, 410, 424, 469, 563, 578], "ζ = 1/2": [53, 62, 95, 127, 136, 265, 322, 436, 444, 451, 557, 598]}, "(0, 0, ζ)": {"ζ = 0": [0, 0, 0, 97, 97, 210, 348, 348, 387, 387, 529, 641], "ζ = 3/8*": [9, 9, 46, 93, 93, 206, 349, 349, 386, 386, 542, 648], "ζ = 3/4*": [18, 18, 83, 83, 86, 194, 352, 352, 384, 384, 575, 661], "ζ = 9/8*": [28, 28, 70, 70, 118, 178, 356, 356, 382, 382, 609, 670], "ζ = 3/2": [33, 33, 63, 63, 133, 168, 357, 357, 381, 381, 625, 672]}}, "density_of_states": {"bin_width_cm-1": 40, "percent_of_modes": [1, 18, 11, 9, 4, 4, 3, 0, 5, 8, 13, 6, 0, 4, 8, 4, 1]}, "mean_frequency_cm-1": 291, "mean_frequency_by_element_cm-1": {"Au": 92, "In": 172, "O": 450}, "debye_temperature_of_the_mean_frequency_K": 557, "widest_gap_cm-1": 59, "branch_groups": [{"branches": 6, "range_cm-1": [0, 265], "kinetic_energy_percent": {"Au": 49, "In": 46}}, {"branches": 4, "range_cm-1": [322, 470], "kinetic_energy_percent": {"O": 94}}, {"branches": 2, "range_cm-1": [529, 672], "kinetic_energy_percent": {"O": 97}}], "zero_point_energy_meV_per_atom": 54.0, "vibrational_free_energy_meV_per_atom": {"50 K": 53, "100 K": 50, "200 K": 35, "298 K": 11, "600 K": -99, "1000 K": -301}, "vibrational_entropy_J_per_K_mol_atoms": {"50 K": 3.9, "100 K": 9.6, "200 K": 19.2, "298 K": 26.7, "600 K": 42.2, "1000 K": 54.5}, "isochoric_heat_capacity_J_per_K_mol_atoms": {"50 K": 6.2, "100 K": 10.7, "200 K": 17.0, "298 K": 20.4, "600 K": 23.6, "1000 K": 24.4}, "isochoric_specific_heat_at_298_K_J_per_g_K": 0.237, "mean_on_site_force_constant_N_per_m": {"Au": 169, "In": 257, "O": 203}, "rms_displacement_along_one_axis_at_298_K_Å": {"Au": 0.096, "In": 0.081, "O": 0.086}, "rms_displacement_along_one_axis_at_0_K_Å": {"Au": 0.035, "In": 0.034, "O": 0.053}, "rms_displacement_by_axis_at_298_K_Å": {"Au": {"c": 0.082, "perpendicular to c": 0.103}, "In": {"c": 0.104, "perpendicular to c": 0.068}, "O": {"c": 0.086, "perpendicular to c": 0.086}}}, "ground_state": {"method": "r²SCAN", "program": "dft", "energy_above_hull_meV_per_atom": 26, "magnetic_order": "none"}, "notes_on_the_results": {"notes": ["With so small a gap the electrons are smeared by 0.15 eV, as a metal's are, which can put some of them across it.", "The band gap in r²SCAN is too small for Born charges, so the LO–TO splitting is left out near Γ, and the top of each band of modes may be too low. So may the highest frequency, and any gap between the bands may be too wide or not be real.", "The zone's boundary is listed only where a wave doubles the cell. The softest mode there has 79% of its kinetic energy on In and 21% on O, and moves the atoms mostly perpendicular to c."]}, "run_times": {"this_property": ["r²SCAN single point (4 atoms, 3,136 k-points): 16 s on 4 vCPUs (AMD EPYC).", "r²SCAN single point, 21 runs: from 18 s (4 atoms, 3,136 k-points) to 72 s (8 atoms, 3,380 k-points) on 16 vCPUs (AMD EPYC), summing to 12 min.", "phonopy, phonon spectrum and thermal properties from given force constants (4 atoms): 2 s on 4 vCPUs (AMD EPYC).", "phonopy, phonon density of states from given force constants (4 atoms): 2 s on 4 vCPUs (AMD EPYC).", "phonopy, phonon dispersion from given force constants (4 atoms): 2 s on 4 vCPUs (AMD EPYC).", "Together these used 3.1 vCPU-hours."]}}